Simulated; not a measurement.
{"formula": "FeAl", "space_group": "Imma", "property": "magnetocrystalline anisotropy and orbital moments", "method": {"name": "r²SCAN with spin–orbit coupling, in the projected form, by second variation, summed by tetrahedra", "program": "dft", "known_error": "On 20 ferromagnetic metals in our tests, given their measured structures and orders, it had the measured easy direction for 16 and the anisotropy constant within a factor of two for 10, but another order can reverse its sign. r²SCAN has no unique form for spins that can tilt. On 60 random magnets with small cells, in the DFT code but with smearing, older PAW data and coarser k-meshes, the spin–orbit part in its multicollinear form, which we trust less, differed from the projected form's by a median of 21%, and had the other sign for 6. In the projected form, second variation came within 10% of self-consistent runs for 56 of the 58 of those that had both."}, "notes": ["The anisotropy is for 0 K, and includes the dipolar energy. We haven't tested the orbital moments against measurements.", "The remaining notes are on the crystal's structure and ground state.", "r²SCAN puts the magnetic metals Cr, Fe and Co too low in energy beside many of their compounds, so one that has been made can seem unstable, most of all where that element is among its competing phases.", "A non-collinear magnetic order, of which none was calculated, may be lower.", "r²SCAN can give a metal moments that are too large, or that the real one lacks, and can choose the wrong order."], "caution": "The crystal's structure or ground state is in some doubt; see the notes after the results.", "values": {"anisotropy_constant_MJ_per_m3": 0.67, "anisotropy_energy_meV_per_magnetic_atom": 0.11, "easy_axis": "a", "hard_axis": "[0 1 −0.52]", "direction_is_clear_of_the_k_point_error": true, "orbital_moments_μB": {"spins along a": {"Fe": 0.06}, "spins along [0 1 0.46]": {"Fe": 0.052}}}, "structure": {"cell": {"a": 3.106, "b": 4.005, "c": 8.205}, "sites": [["Fe", "4e", 0, 0.25, 0.1391], ["Al", "4e", 0, 0.25, 0.6141]], "relaxed_in": "r²SCAN", "starting_structure": "a calculated one from the Alexandria database"}, "ground_state": {"method": "r²SCAN", "program": "dft", "energy_above_hull_meV_per_atom": 4, "magnetic_order": "antiferromagnetic"}, "notes_on_the_results": {"notes": ["In the calculated order, spins are parallel out to 2.39 Å, and opposed in half of the Fe–Fe pairs at 3.04 Å and in none at 3.11 Å. The real crystal's pattern can be another.", "Spin–orbit coupling is added to the collinear state by second variation. In r²SCAN the spin moments within atomic spheres are Fe ±2.39 μB.", "The easiest direction is a. Spins along [0 1 0.46] cost 0.107 meV per magnetic atom more, and along [0 1 −0.52], the hardest, 0.227. The barrier between the first two is K = 0.67 MJ/m³, to within about 0.02 from the k-points and how they are summed. The order has less symmetry than the crystal, and this is for the domain whose spins are reversed by the shortest step along [1 1 −1] and kept by that along [111].", "In meV per magnetic atom, the energy along [0 1 0.46] less that along a is made of +0.081 from spin–orbit coupling in second variation with smearing, +0.001 from removing the smearing and +0.025 from the dipolar fields between the atoms (without a sample's shape). Half the change in each element's spin–orbit energy is Fe +0.079, Al +0.001. That splits what two elements cause together equally between them, and would add up to the first part if second order were exact.", "Orbital moments are means over a site's atoms, projected on orthogonalised (Löwdin) atomic orbitals, in second variation, and positive where parallel to the atom's spin.", "The dipolar part is summed over the spin density of the run without spin–orbit coupling. It leaves out each atom's field on itself, taking an atom to be all the points that lie nearest to it.", "In its projected form, r²SCAN sees the spin density only along the direction that is being tested, so a tilt of the spins away from that direction has no exchange field.", "The finest k-mesh has 3,200 points. The directions' energies are summed on it by tetrahedra, which have no smearing but converge more slowly with the k-mesh. The density, the spin and orbital moments and the elements' shares have a Gaussian smearing of 0.1 eV. The PAW data and the cutoff, of 561 eV, are the defaults of the DFT code.", "The remaining notes are on the crystal's structure and ground state.", "In its magnetic order, a distortion strains the crystal by up to 1.0%, which is averaged out in the structure that is given."]}, "run_times": {"this_property": ["r²SCAN single point (8 atoms, 400 k-points, spin-polarised): 46 s on 4 vCPUs (Intel Xeon).", "NumPy and SciPy, dipolar sum over the spin density: 7 s on 4 vCPUs (Intel Xeon).", "r²SCAN single point with force-theorem magnetic anisotropy, continued from the converged state (8 atoms, 400 k-points, 3,200-point k-mesh for the non-self-consistent bands, spin-polarised): 8.8 min on 4 vCPUs (Intel Xeon).", "Together these used 39 vCPU-minutes."]}}